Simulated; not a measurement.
{"material": "amorphous Hf₅₉Zr₄₁ oxynitride with 39% N", "nominal_atomic_percent": {"Hf": 22.07, "N": 24.41, "O": 38.18, "Zr": 15.33}, "how_its_cells_were_made": "The learned potential PET-MAD-S 1.6 cooled 6 melts of about 98 atoms (starting temperature 4300 to 4500 K) at 97 to 850 K/ps, with its pressure corrected to DFT's, to 45% of their starting temperature, and then to 300 K in a few ps. VASP, in r²SCAN+rVV10 without spin, then relaxed each glass's atoms and volume at 0 K. Springs kept the hot anions from pairing. So fast a quench leaves more disorder than a real glass has, and the composition may really crystallise or unmix.", "cells": 6, "density": {"method": "The volume that VASP's r²SCAN+rVV10 gave after the learned potential's quench.", "known_error": "It was 4% from the measured density (root mean square) in 45 oxide glasses and dense films.", "g_per_cm3": 8.08}, "thermal_conductivity": {"method": "Calculated by the harmonic theory of Allen and Feldman, in r²SCAN+rVV10 without spin, by our plane-wave PAW DFT code. That relaxed each cell's atoms again at its volume, to 0.003 eV/Å, and found its force constants by perturbation theory, at 500 eV and Γ. They were interpolated to 4×4×4 wavevectors, with the long-ranged forces of the Born charges. A mode's diffusivity sums its couplings to the others by the heat flux, and we gave that sum's delta function a Gaussian's standard deviation of 1.1 to 1.2 meV, which is four spacings of the lower half of the modes. The modes have Bose–Einstein statistics, and the structure is frozen at every temperature. Anharmonicity, the long free paths of sound waves, any electrons' heat and a film's interfaces are left out.", "known_error": "It usually reads low, and it failed its check on films. For about 55 bulk oxide glasses at room temperature, it gave a median 0.8 of the measured value, and 0.65 to 1.1 for eight in ten. About a quarter of those were measured as diffusivities, which we multiplied by our own heat capacities. For 19 oxide and nitride films the median was 0.8 too, but that range was 0.5 to 1.6, and it predicted the changes between one laboratory's films no better than assuming none. In–Zn and In–Ga–Zn oxides read 0.45 to 0.75, and no oxide of Hf or Zr could be checked. Other temperatures are nearly unchecked, and the cold values can be much lower still, as Si₃N₄'s was at 100 K.", "numerical_tests": "In tests on three to fourteen oxide cells each, other k-points, a higher cutoff or HSE06 moved the value at 300 K by under 2%. Twice the atoms moved Al₂O₃'s by 2%, and SiO₂'s by −1 ± 8%. VASP's force constants, with our own sum, agreed within 3% in two cells.", "at_300_k_w_per_m_k": 0.839, "its_standard_error_over_the_cells": 0.01, "by_cell_at_300_k_w_per_m_k": {"1": 0.844, "2": 0.894, "3": 0.801, "4": 0.853, "5": 0.847, "6": 0.798}, "thermal_diffusivity_at_300_k_mm2_per_s": 0.347, "by_temperature_w_per_m_k": {"100 K": 0.41, "150 K": 0.569, "200 K": 0.689, "250 K": 0.777, "300 K": 0.839, "400 K": 0.918, "500 K": 0.962, "600 K": 0.988}}, "minimum_thermal_conductivity": {"method": "Cahill and Pohl's formula, for comparison, with the speeds of sound from Voigt's averages of VASP's r²SCAN+rVV10 elastic constants. For those a learned potential proposed how the ions follow a strain.", "known_error": "For about 75 oxides and nitrides, the value at 300 K was a median 1.0 times the measured one, and 0.7 to 1.6 for eight in ten. Such cells' Young's moduli average about a fifth under the measured ones, so the speeds are probably a tenth low.", "longitudinal_and_transverse_speeds_km_per_s": [5.18, 2.73], "at_300_k_w_per_m_k": 0.96, "at_high_temperature_w_per_m_k": 1.1}, "thermodynamics": {"method": "Our harmonic sums over the same r²SCAN+rVV10 modes of our DFT code, at constant volume.", "known_error": "They weren't checked against measurements. They leave out anharmonicity, expansion, the glass transition and the configurational entropy.", "heat_capacity_j_per_g_k": {"100 K": 0.125, "150 K": 0.187, "200 K": 0.236, "250 K": 0.273, "300 K": 0.3, "400 K": 0.334, "500 K": 0.353, "600 K": 0.365}, "vibrational_entropy_at_300_k_j_per_k_and_mole_of_atoms": 20.0, "zero_point_energy_mev_per_atom": 67.9}, "vibrations": {"method": "Our sums over the same harmonic r²SCAN+rVV10 modes and Allen–Feldman diffusivities of our DFT code, with the cells pooled. A participation ratio is 1 where all atoms share a mode's energy equally.", "known_error": "They weren't checked against measurements. In four cells of various glasses, VASP's wavenumbers agreed within about 5 cm⁻¹ (root mean square). So small a cell describes the lowest band poorly, and overstates a localised mode's participation ratio.", "columns": ["per cent of the modes", "their mean diffusivity in mm²/s", "per cent of the conductivity at 300 K", "their mean participation ratio at Γ", "per cent of the infrared intensity at Γ, by the Born charges of every cell"], "by_wavenumber_per_cm": {"0 to 50": [1.5, 0.968, 5.5, 0.16, 0.1], "50 to 100": [7.6, 0.503, 14.4, 0.24, 0.7], "100 to 150": [10.7, 0.388, 15.4, 0.26, 1.4], "150 to 200": [9.0, 0.367, 11.9, 0.31, 2.6], "200 to 250": [8.3, 0.285, 8.2, 0.33, 4.6], "250 to 300": [7.0, 0.243, 5.7, 0.33, 9.9], "300 to 350": [6.6, 0.286, 5.9, 0.34, 14.5], "350 to 400": [7.0, 0.324, 6.7, 0.33, 18.2], "400 to 450": [7.0, 0.35, 6.6, 0.32, 13.6], "450 to 500": [6.7, 0.331, 5.6, 0.32, 10.3], "500 to 550": [6.6, 0.295, 4.5, 0.3, 7.3], "550 to 600": [5.7, 0.284, 3.4, 0.29, 7.1], "600 to 650": [4.1, 0.264, 2.1, 0.25, 3.7], "650 to 700": [3.5, 0.29, 1.7, 0.27, 1.7], "700 to 750": [3.6, 0.273, 1.5, 0.23, 1.6], "750 to 800": [3.0, 0.183, 0.7, 0.15, 1.5], "800 to 850": [1.6, 0.08, 0.2, 0.07, 0.8], "850 to 900": [0.3, 0.03, 0.0, 0.03, 0.2], "900 to 950": [0.1, 0.054, 0.0, 0.01, 0.2]}}, "dielectric_response": {"method": "Perturbation theory in r²SCAN+rVV10 by our DFT code, on a shifted 2×2×2 mesh, with the ions' part from the harmonic modes at Γ. One soft mode can dominate that part in a cell, so these are medians over every cell.", "known_error": "These weren't themselves checked against measurements. In 356 oxide cells both constants were a median 2% above those of a method in VASP, whose static constant erred by about 25% against measured oxides. That one was 1.6 to 1.8 times too high for five of nine films with much La or Zr, and only 0.4 to 0.6 of the four highest measured constants, those of Nb₂O₅, SrTa₂O₆, LaLuO₃ and a bismuth borate.", "electronic_dielectric_constant": 5.8, "static_dielectric_constant": 25.4, "mean_born_charges_e": {"Hf": 4.92, "N": -3.35, "O": -2.72, "Zr": 5.0}}, "notes_on_the_results": {"remarks": ["2 of the 6 melts showed Bragg peaks at first, and ended amorphous only when cooled again, faster."]}, "run_times": ["r²SCAN+rVV10 relaxation, perturbation theory with a field and Allen–Feldman sums in our DFT code, 6 runs (96 to 99 atoms): 777 to 906 s each on 16 vCPUs (AMD EPYC)."]}